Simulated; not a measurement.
{"formula": "Cs2UI6", "space_group": "Fm-3m", "property": "Bader charges", "method": {"name": "r²SCAN+U (U = 1 eV on uranium), with Bader's analysis of the density", "program": "our DFT code", "known_error": "In our tests on over 100 crystals, our DFT code's and VASP's mean charges of an element differed by 0.01 e in the median, and by about 0.3 e at most, in perchlorates, where our DFT code's match a calculation with all the electrons."}, "notes": ["A Bader charge is not an oxidation state: in a salt it's usually smaller, and in an alloy it also counts how the atoms share the space.", "Our own script averages the atoms' charges, and gives any maximum of the density on a bond between two like atoms of a non-metal or metalloid to those atoms.", "The values leave out spin–orbit coupling.", "The remaining notes are on the crystal's structure and ground state.", "The ground state's moments on uranium are the spins alone, without the orbital moments that spin–orbit coupling brings. The real moments on uranium, and their order, may be quite different, or they may vanish.", "An order of f orbitals can distort a crystal far more here than it really does.", "In our tests on UO₂, CeO₂ and CeF₃, the gap in r²SCAN+U was about 1 to 3 eV too narrow (against the measured gaps in Chen and Kaltsoyannis, J. Phys. Chem. C 126, 11426, 2022; Lukens et al., Chemical Science, 2023; and Itoh et al., Journal of Luminescence, 2009).", "With spin–orbit coupling a gap in r²SCAN+U is usually too narrow, so it needn't be nearer the real one than the gap without.", "r²SCAN+U can choose the wrong magnetic order, or give one to a crystal that really has none."], "caution": "The crystal's structure or ground state is in some doubt; see the notes after the results.", "structure": {"cell": {"a": 12.071}, "sites": [["Cs", "8c", 0.25, 0.25, 0.25], ["U", "4a", 0, 0, 0], ["I", "24e", 0.2501, 0, 0]], "relaxed_in": "r²SCAN+U (U = 1 eV on uranium)", "starting_structure": "a calculated one, made by putting other elements into a structure from the Materials Project or the Crystallography Open Database and relaxing it with the learned potential PET-OMat"}, "values": {"mean_charges_e": {"Cs": 0.87, "U": 2.03, "I": -0.63}, "mean_basin_volumes_Å3": {"Cs": 44.1, "U": 21.6, "I": 54.4}}, "ground_state": {"method": "r²SCAN+U", "program": "our DFT code", "energy_above_hull_meV_per_atom": 0, "magnetic_order": "antiferromagnetic", "kind_of_order_is_decided_in_this_method": false}, "notes_on_the_results": {"notes": ["The remaining notes are on the crystal's structure and ground state.", "The magnetic order is undecided, since the states that were compared may fill their orbitals differently.", "An earlier run with moments ended about 35 meV per atom below the ground state that is given, in a state of the electrons that the final runs didn't find again. So the crystal's energy is probably too high by about that, and the differences between its magnetic orders are in doubt.", "An order of the f orbitals strains the crystal by up to 1.3% and shifts atoms by up to 0.02 Å, which is averaged out in the structure that is given.", "The ground state's band edges weren't searched for again with spin–orbit coupling, so its gap with that may be too wide."]}, "run_times": {"this_property": ["Our DFT code, r²SCAN+U single point with Bader charges (18 atoms, 60 k-points, spin-polarised): 49 s on 16 vCPUs (AMD EPYC)."]}}